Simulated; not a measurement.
{"property": "adsorption energy", "adsorbate": "RuO4", "adsorbate_name": "ruthenium tetroxide", "adsorbate_formula": "O4Ru", "surface": "bare β-Ga₂O₃(010)", "series": ["Adsorption of compounds of Ru on bare β-Ga₂O₃(010), changing the ligands", "Adsorption of RuO4 on bare oxides, changing the oxide", "Adsorption of RuO4 on β-Ga₂O₃(010), changing how the surface is ended"], "definition": "The energy of the slab with one adsorbate, less those of the relaxed clean slab and the free adsorbate, so that a negative one means binding. It has no zero-point, thermal or spin–orbit term.", "method": "Plane-wave PAW DFT, with a dipole correction and Gaussian smearing of 0.01 eV, extrapolated to none. r²SCAN+rVV10 relaxed the slabs at a cutoff of 570 eV with the Γ point. rev-vdW-DF2, RPBE-D3 and HSE06-D3 are self-consistent single points on those structures, at 510 eV. D3 is the dftd3 library's, with zero damping for RPBE and Becke–Johnson damping for HSE06. The free adsorbate is in a box, at Γ. The DFT code's cutoffs are the middle of a smooth edge, and its single points have its search for lower electronic states. Its runs with the adsorbate are spin-polarised, with a free moment. This state may have a partly filled band, so it and the clean slab also had single points with a Γ-centred 3×3 mesh. Those move its energy in r²SCAN+rVV10 only by 0.04 eV (2% of the first value), and the first mesh's values are kept.", "slab": "The slab was cut from the bulk crystal, with 6 planes, of which the lowest 2 are held. Its back is bare and relaxed. Its cell has 48 Ga and 72 O, and one adsorbate on one side, which is 0.73 per nm².", "search": "The learned potential PET-MAD with D3 and another learned potential proposed poses from 208 starts and 48 further moves. DFT took a few steps in 10 trials, and went on to relax 3. The search was for the whole molecule, and didn't look for its reactions, whose products may lie much lower. Starts were put in contact, so a barrier may lie between the gas and a structure here.", "known_errors": "Against 25 measured energies of small molecules on bare MgO, TiO₂ and ZnO, r²SCAN+rVV10 passed our check. It missed them by 0.12 eV on average (20% of their mean), always binding too strongly, and changes between like cases by 0.08 eV (23%). The other methods' errors in the energies were 9% in rev-vdW-DF2, 17% in RPBE-D3, 24% in HSE06-D3 and 19% in ωB97M-V. None of those adsorbates had Ru, so this case counts as unchecked. In 76 adsorptions of molecules on silicon and, less often, its oxide and nitride, mostly weak ones, the mean differences from our values corrected to CCSD(T) were 8% (0.05 eV) for r²SCAN+rVV10, 10% for rev-vdW-DF2, 12% for ωB97M-V, 15% for RPBE-D3 and 17% for HSE06-D3. In 70 random cases, two searches that were at least as thorough as this one differed by over 0.05 eV in five (by up to 1.2 eV, or about 50%), and in a sixth only one of them found a minimum with the molecule whole. So a lower structure is missed in a few per cent or more. In 25 cases, 1.3 to 2 times the area moved the energy by 0.02 eV on average (1%), and 0.19 at most. In 27 cases on nine crystalline faces, a slab half as thick again moved it by 0.01 eV on average (1%) and 0.08 at most, but on rutile TiO₂(110) the thickness moved it by up to 0.3 eV (12%).", "notes": ["The energies here count from a higher, metastable form."], "doubts": ["Some of these results are doubtful; see the notes after them."], "adsorption_energy_eV": {"r²SCAN+rVV10": -1.91, "rev-vdW-DF2": -1.44, "RPBE-D3": -1.17, "HSE06-D3": -1.45}, "agreement": "The 4 functionals agree on the sign. They span 0.74 eV, or 39% of r²SCAN+rVV10's value.", "log10_of_the_desorption_rate_per_s": {"about": "Only an estimate, which takes the binding energy for the barrier. Its prefactor of 1e16 per second is assumed, and could be off by two or three powers of ten. Each 0.1 eV of error in the energy is about another, and r²SCAN+rVV10 mostly binds too strongly, so the true rate is probably higher, and may lie outside the range. A reaction may come first.", "150 °C": {"r²SCAN+rVV10": -7, "range_over_the_functionals": [-7, 2]}, "300 °C": {"r²SCAN+rVV10": -1, "range_over_the_functionals": [-1, 6]}}, "in_r²SCAN+rVV10": {"geometry": {"about": "A bond here is a distance within 0.4 Å of the sum of two covalent radii, or 0.3 Å with H.", "binding": "2 of its O are each bonded to 1 Ga of the surface; its Ru is bonded to 1 O of the surface.", "bonds_to_the_surface": {"adsorbate O (which had bonds to 1 Ru) to surface Ga (which had bonds to 3 O)": {"ang": [1.91, 1.92], "bond_index_ICOBI": [0.52, 0.53]}, "adsorbate Ru (which had bonds to 4 O) to surface O (which had bonds to 2 Ga)": {"ang": [2.28], "bond_index_ICOBI": [0.21]}}, "height_of_its_lowest_O_over_the_outermost_O_ang": 1.35, "its_most_changed_bonds_free_and_adsorbed_ang": {"Ru–O": [[1.682, 1.799], [1.682, 1.778], [1.682, 1.701], [1.682, 1.673]]}, "largest_move_in_the_slab_but_for_H_ang": {"Ga": 0.36}, "shortest_distance_to_its_periodic_images_ang": 8.69}, "parts_of_the_energy_eV": {"straining_the_slab": 0.83, "straining_the_adsorbate": 1.2, "joining_the_two_in_those_shapes": -3.94}, "rVV10's_term_within_the_whole_eV": -0.34, "bader_charges_e": {"net_on_the_adsorbate's_atoms": -0.55, "at_its_closest_bonds_before_and_after": {"adsorbate O (which had bonds to 1 Ru)": [-0.61, -0.92], "surface Ga (which had bonds to 3 O)": [1.85, 1.95], "adsorbate Ru (which had bonds to 4 O)": [2.42, 2.35], "surface O (which had bonds to 2 Ga)": [-1.24, -1.28]}}, "dipole_of_the_free_adsorbate_debye": 0.0, "shift_of_the_vacuum_level_on_adsorption_eV": 0.36, "moments_muB": {"free_adsorbate": 0.0, "clean_slab": 0.0, "slab_with_the_adsorbate": 1.07, "of_which_on_the_adsorbate_by_hirshfeld": 0.67, "largest_on_an_atom_of_the_slab": {"O": 0.14}}, "vibrations": {"about": "Harmonic and unscaled. The slab is fixed but for atoms bonded to the adsorbate (unless 6.5 or more times as heavy as their partner), so some modes are partly the slab's. The zero-point change is with all of it fixed. The adsorbed list has only modes with over 12% of their kinetic energy on the adsorbate, so it may lack the Ru–O stretching against the surface, in which mostly the slab's lighter atom moves. Modes against the surface are rough, and those under 100 cm⁻¹ aren't listed.", "free_per_cm": [987, 986, 986, 966, 363, 363, 363, 336, 336], "adsorbed_per_cm": [959, 911, 781, 761, 728, 540, 489, 434, 365, 311, 295, 287, 276, 237, 218, 170, 144, 133, 117], "change_of_zero_point_energy_on_adsorption_eV": 0.02}, "other_relaxed_structures": [{"binding": "2 of its O are each bonded to 1 Ga of the surface; its Ru is bonded to 2 O of the surface.", "closest_bonds": ["adsorbate O (which had bonds to 1 Ru) to surface Ga (which had bonds to 4 O), 1.95 Å", "adsorbate O (which had bonds to 1 Ru) to surface Ga (which had bonds to 4 O), 1.95 Å"], "moment_muB": 0.0, "energy_from_the_same_zero_eV": -1.91}, {"binding": "Its Ru is bonded to 2 O of the surface; 1 of its O is bonded to 2 Ga of the surface. Within the slab 2 Ga–O bonds opened.", "closest_bonds": ["adsorbate Ru (which had bonds to 4 O) to surface O (which had bonds to 3 Ga), 2.05 Å", "adsorbate O (which had bonds to 1 Ru) to surface Ga (which had bonds to 3 O), 1.92 Å"], "moment_muB": 0.0, "energy_from_the_same_zero_eV": -1.84}], "structure": {"about": "In Å, from the slab's nearest atom, with z along the outward normal.", "cell_ang": [[11.595, 0.0, 0.0], [-2.913, 11.854, 0.0], [0.0, 0.0, 25.0]], "adsorbate": ["Ru -1.02 2.24 2.20", "O -0.68 3.85 2.52", "O 0.23 1.23 1.44", "O -1.02 1.54 3.76", "O -2.69 1.74 1.77"], "nearest_atoms_of_the_slab": ["Ga 0.00 0.00 0.00", "Ga -2.99 2.40 0.00", "O -1.33 3.09 0.11", "O 1.34 3.52 0.11", "O 0.07 1.16 -1.46", "O 1.49 -1.06 0.03", "O -4.46 3.47 0.02", "O -1.54 -0.85 0.07", "O -3.03 1.22 -1.41", "Ga -0.18 3.07 -1.36", "Ga 2.88 2.63 -0.20", "O -4.28 -1.09 0.11", "Ga 1.43 5.33 -0.28", "O 2.74 1.28 -1.43"]}}, "orbital_levels_from_the_vacuum_eV": {"about": "A thin slab's edges differ from a thick crystal's, and may be those of either face. An empty level within 1.2 eV of the vacuum is left out.", "r²SCAN+rVV10": {"clean_slab_over_the_whole_zone": {"highest_filled": -6.41, "lowest_empty": -4.49}, "free_adsorbate": {"highest_filled": -9.23, "lowest_empty": -5.73}, "with_the_adsorbate_on_the_mesh": {"highest_filled": -6.84, "lowest_empty": -6.83, "shares_of_those_on_the_adsorbate": [0.93, 0.0]}}, "HSE06": {"clean_slab_over_the_whole_zone": {"highest_filled": -7.19, "lowest_empty": -4.08}, "free_adsorbate": {"highest_filled": -10.05, "lowest_empty": -5.56}, "with_the_adsorbate_on_the_mesh": {"highest_filled": -7.48, "lowest_empty": -7.43, "shares_of_those_on_the_adsorbate": [0.88, 0.07]}}}, "notes_on_the_results": {"doubts": ["In HSE06, the slab with the adsorbate ended with another spin than that in which it was relaxed.", "In HSE06, the DFT code gave the warning gap_may_close for the slab with the adsorbate.", "With the adsorbate the slab has little or no gap in r²SCAN+rVV10, so the energy may depend more than usual on the cell, the mesh and the functional."]}, "runs_below": "They are those on the slab with its adsorbate, and any that ran out of memory. The references' had like inputs, and are left out with their warnings. The first steps were stopped after six on purpose, which the DFT code can call a failure.", "run_times": ["relaxations with a learned potential, and not DFT (125 atoms): 28 s on one shared H100.", "search for poses with the learned potential PET-MAD-S 1.6.0 and D3 (125 atoms): 1,115 s on 16 vCPUs (AMD EPYC).", "r²SCAN+rVV10 first steps from several poses in the DFT code, 3 runs (125 atoms): 159 to 814 s each on 8 vCPUs (AMD EPYC, Intel Xeon).", "r²SCAN+rVV10 relaxation, 2 runs (125 atoms): 95 to 315 s each on 8 vCPUs (AMD EPYC).", "r²SCAN+rVV10 forces at displaced structures, for vibrations, in the DFT code, 2 runs (125 atoms): 1,961 to 7,059 s each on 8 vCPUs (AMD EPYC, Intel Xeon).", "r²SCAN+rVV10 single point, 6 runs (125 atoms): 365 to 2,581 s each on 8 vCPUs (AMD EPYC, Intel Xeon).", "rev-vdW-DF2 and RPBE single points (125 atoms): 1,349 s on 8 vCPUs (AMD EPYC).", "run in the DFT code that needed more memory: 7,689 s on 8 vCPUs (Intel Xeon).", "HSE06 single point (125 atoms): 4,737 s on 16 vCPUs (AMD EPYC).", "r²SCAN+rVV10 single point (125 atoms): 1,936 s on 32 vCPUs (Intel Xeon)."]}